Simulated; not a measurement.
{"subject": "A step of wet etching: the Si–H bond of SiH₂(CH₃)–H, attacked in water by water, with 3 further water molecules", "context": "The cluster is a free molecule that stands for one site of hydrogen-rich SiC or SiCO, with no lattice to hold it. The etchant is met in rinses and every aqueous bath. Clusters and etchants are crossed systematically, so this needn't be a workable etch, and one step's rate isn't a film's etch rate.", "cluster_smiles": "C[SiH2:1][H:2]", "etchant_smiles": "[OH2:3]", "numbered_atoms": "1 is the centre, 2 leaves it, and 3 or an atom like it attacks. Protons on N, O, S and halogens are free to move, so the names are of the starting forms.", "total_charge": 0, "method": {"search": "A learned potential (OrbMol-v2), with a correction for the solvent that we fitted to DFT, searched at random for the complexes, intermediates and saddles, with protons passing directly or by way of the other molecules. It kept only paths on which the named etchant breaks the named bond, though a water may bind the centre too, and which leave the cluster's other bonds whole. So an attack by another of the molecules, on another bond or on a capping group may be faster. Most of that search ran on a quicker network that we taught to copy the potential, which then refined the lowest. All structures are closed shells, so no path by way of radicals, or of the solid's own electrons and holes, was searched.", "structures_and_vibrations": "B3LYP-D4 in PySCF, in a C-PCM continuum of water with SMD's radii (but at least 2 Å for metals), then converged the lowest candidates, followed each saddle downhill to both its ends by relaxations in short steps, and gave the vibrations, by differences of its forces. Its basis is def2-SVP on H to F, and def2-TZVP on heavier atoms without the main groups' f functions, with diffuse functions on N, chalcogens and halogens. Every structure, vibration and energy here is from DFT or beyond. ", "energies": "Final energies are single points by PySCF, in the def2-TZVPD basis with density fitting, in SMD's continuum of water at 25 °C, with SMD18's radii for Br and I and at least 2 Å for each metal. Elements past Kr have def2's scalar-relativistic core potentials, and there is no other relativity, no spin–orbit coupling and no counterpoise correction. The second continuum is C-PCM, with 1.2 times the van der Waals radii (1.32 Å for H, and at least 2.4 Å for metals) and no surface tensions. The values in a vacuum are on the same structures. There most ions with two or more negative charges don't bind their last electrons, which only the basis holds in. CCSD(T) is a composite estimate of its basis limit in a vacuum, with ωB97M-V's solvation energy added: Hartree–Fock in quadruple zeta, MP2's correlation extrapolated from triple and quadruple zeta (both by PySCF), and Psi4's DLPNO-CCSD(T) less its local MP2 in triple zeta, with its normal cut-offs, but for a tight one on pairs and looser ones on triples. The bases are jun-cc-pV(n+d)Z for H, B to F and Al to Cl, cc-pwCVnZ for the d block, and aug-cc-pwCVnZ less its highest diffuse shell for the heavier p block, with core potentials from Cu on. The d block's outer cores and the heavier p block's d shells are correlated, and other cores are frozen. On 14 small reactions of ours, the local approximation was 0.014 eV (0.6% of their mean size) from canonical CCSD(T) on average, and at most 0.04 eV (3%), and bound every complex a little too weakly.", "charges_and_bond_orders": "Charges, Wiberg's bond orders (both in intrinsic atomic orbitals) and frontier levels are ωB97M-V's in SMD. Atoms are numbered by their lines in that point's own structure, and angles are in degrees.", "free_energies": "A free energy adds to each method's energy the zero-point and thermal terms of a rigid rotor and harmonic oscillator, with Grimme's free-rotor entropy for soft modes, at 1 mol/L. Each state is the lowest arrangement that was found for it, with no symmetry number or entropy of conformers, so values are for one bond. Changes of conformer and of hydrogen bonds, the moves of protons away from an intermediate's centre or within the reactants' and products' complexes, and a metal's uptake of water are all taken to be fast.", "barriers_and_rates": "The barrier is the largest rise in free energy along the path, from the separate reactants, their complex, or any intermediate that is reached before that rise's top. B3LYP-D4, with estimated thermal terms, judges which minima off the path are so reached. But where such a minimum seemed deep enough to raise the barrier, and its way in lay within about 30 kJ/mol of that top, ωB97M-V at 25 °C settles it for all methods. Every method's barrier is along the path that is lowest by ωB97M-V, which needn't be its own lowest. Rates are Eyring's, with no tunnelling or recrossing. The continuum is that of pure water at 25 °C at every temperature, which is a rough stand-in for a hot or concentrated bath, and its own entropy is counted in the energy. Bringing molecules together costs a gas's entropy here, so a barrier from the separate reactants probably grows too fast with temperature, by roughly 15 kJ/mol in 100 K, and these rates give no reliable activation energy."}, "known_errors": "These calculations missed their check against measurements, in every method. On 31 measured rates of molecules in water, ωB97M-V's barriers are 13 kJ/mol (17%) off on average, which is over a hundredfold in rate. It orders 49 of 53 clearly different pairs of molecules' rates rightly, but its differences are about as far off as the measured ones are large. Against 19 etch rates of Si, Ge and their compounds, each taken as one site's barrier, it's 27 kJ/mol (30%) off, and orders only 16 of 21 clear pairs rightly, so it doesn't predict selectivities. Its 22 activation energies are 30 kJ/mol (51%) too low on average. No molecule tested an oxidation, fluoride's attack on Si, or any bond of Si or Ge but Si–O, and nothing tested HfO₂, ZrO₂, a low-k film or any III–V compound but AlN. For Si–Si and Si–H bonds, ωB97M-V's barriers are 4 kJ/mol (5%) off on average against five etch rates of silicon, in baths with no oxidant. In our own tests, three new searches in place of the one, with an earlier and less thorough way of following them up, moved 102 barriers by 4 kJ/mol (6%) on average, 13 of them by over 10, and by at most 26. Converging and vibrating the structures again in a triple-zeta basis on every atom moved 21 smaller cases' barriers by 1.2 kJ/mol (1.4%) on average, and by at most 4. The forces leave out the grid's response. Adding it, on a finer grid, moved 34 structures' free energies by 0.3 kJ/mol on average (0.4% of a typical barrier), and by at most 3.", "separate_reactants": {"about": "The zero of every level is the cluster alone at 1 mol/L, and the etchant together with its waters at 13.8 mol/L, which is pure water's 55.3 shared among such clusters, each in the continuum.", "cluster": {"centre": "Si2", "centre's_charge": 0.82, "centre's_neighbours": [{"atoms": "Si2–H6", "group": "H, which leaves", "length_ang": 1.488, "bond_order": 0.95, "charge": -0.17}, {"atoms": "Si2–C1", "group": "CH₃", "length_ang": 1.869, "bond_order": 0.91, "charge": -0.89, "angle_from_the_leaving_atom": 111}, {"atoms": "Si2–H7", "group": "H", "length_ang": 1.488, "bond_order": 0.95, "charge": -0.17, "angle_from_the_leaving_atom": 108}, {"atoms": "Si2–H8", "group": "H", "length_ang": 1.488, "bond_order": 0.95, "charge": -0.17, "angle_from_the_leaving_atom": 108}], "highest_filled_eV": -11.282, "lowest_empty_eV": 1.34}, "etchant_with_its_waters": {"molecules": "4 H₂O", "highest_filled_eV": -11.552}}, "mechanism": "direct: no adduct of the new group was found to lie on the path", "lowest_path_found": [{"point": "the reactants' complex", "molecules": "SiCH₆ + 4 H₂O", "free_energy_at_25_C_kJ_per_mol": {"ωB97M-V": 18.0, "PBE0-D3(BJ)": 16.0, "r²SCAN-D4": 17.3, "LC-ωPBE-D3(BJ)": 17.4, "CCSD(T)": 19.5, "ωB97M-V in C-PCM": 23.3}, "energy_without_thermal_terms_by_ωB97M-V_kJ_per_mol": -13.2, "centre": "Si2", "centre's_charge": 0.81, "centre's_neighbours": [{"atoms": "Si2–H3", "group": "H, which leaves", "length_ang": 1.488, "bond_order": 0.95, "charge": -0.16}, {"atoms": "Si2–C1", "group": "CH₃", "length_ang": 1.868, "bond_order": 0.91, "charge": -0.88, "angle_from_the_leaving_atom": 111}, {"atoms": "Si2–H11", "group": "H", "length_ang": 1.489, "bond_order": 0.94, "charge": -0.17, "angle_from_the_leaving_atom": 108}, {"atoms": "Si2–H12", "group": "H", "length_ang": 1.488, "bond_order": 0.94, "charge": -0.17, "angle_from_the_leaving_atom": 108}]}, {"point": "saddle 1", "what": "Between the two ends of its descents, Si2–O4 forms, Si2–H3 breaks, H14 moves from O4 to O5, H15 moves from O5 to O6, H18 moves from O6 to O7 and H20 moves from O7 to H3.", "unstable_mode_per_cm": "658i", "that_mode_mostly_changes": ["O6–H18", "O7–H18"], "free_energy_at_25_C_kJ_per_mol": {"ωB97M-V": 138.8, "PBE0-D3(BJ)": 126.9, "r²SCAN-D4": 118.4, "LC-ωPBE-D3(BJ)": 135.6, "CCSD(T)": 153.2, "ωB97M-V in C-PCM": 145.4}, "energy_without_thermal_terms_by_ωB97M-V_kJ_per_mol": 104.7, "centre": "Si2", "centre's_charge": 0.96, "centre's_neighbours": [{"atoms": "Si2–H3", "group": "H, which leaves", "length_ang": 1.673, "bond_order": 0.58, "charge": -0.34}, {"atoms": "Si2–C1", "group": "CH₃", "length_ang": 1.889, "bond_order": 0.84, "charge": -0.88, "angle_from_the_leaving_atom": 91}, {"atoms": "Si2–O4", "group": "OH", "length_ang": 1.84, "bond_order": 0.44, "charge": -0.94, "hydrogen_bonds_accepted": 1, "angle_from_the_leaving_atom": 170}, {"atoms": "Si2–H11", "group": "H", "length_ang": 1.501, "bond_order": 0.88, "charge": -0.23, "angle_from_the_leaving_atom": 87}, {"atoms": "Si2–H12", "group": "H", "length_ang": 1.497, "bond_order": 0.88, "charge": -0.22, "angle_from_the_leaving_atom": 87}], "other_changing_bonds": [{"atoms": "H3–H20", "length_ang": 1.327, "bond_order": 0.15}, {"atoms": "O5–H15", "length_ang": 1.585, "bond_order": 0.17}, {"atoms": "O6–H15", "length_ang": 1.02, "bond_order": 0.67}, {"atoms": "O6–H18", "length_ang": 1.225, "bond_order": 0.41}, {"atoms": "O7–H18", "length_ang": 1.196, "bond_order": 0.43}, {"atoms": "O7–H20", "length_ang": 1.039, "bond_order": 0.66}]}, {"point": "the products' complex", "molecules": "SiCH₆O + H₂ + 3 H₂O", "free_energy_at_25_C_kJ_per_mol": {"ωB97M-V": -49.4, "PBE0-D3(BJ)": -43.9, "r²SCAN-D4": -53.2, "LC-ωPBE-D3(BJ)": -45.9, "CCSD(T)": -49.1, "ωB97M-V in C-PCM": -51.7}, "energy_without_thermal_terms_by_ωB97M-V_kJ_per_mol": -63.1, "centre": "Si2", "centre's_charge": 1.24, "centre's_neighbours": [{"atoms": "Si2–H3", "group": "H₂, which leaves", "length_ang": 4.327, "bond_order": 0, "charge": 0.01}, {"atoms": "Si2–C1", "group": "CH₃", "length_ang": 1.855, "bond_order": 0.88, "charge": -0.91}, {"atoms": "Si2–O7", "group": "OH", "length_ang": 1.662, "bond_order": 0.74, "charge": -0.91, "hydrogen_bonds_accepted": 1}, {"atoms": "Si2–H11", "group": "H", "length_ang": 1.489, "bond_order": 0.89, "charge": -0.2}, {"atoms": "Si2–H12", "group": "H", "length_ang": 1.489, "bond_order": 0.89, "charge": -0.21}], "imaginary_modes_counted_as_real_per_cm": ["63i", "18i", "9i"]}], "barrier": {"at_25_C_kJ_per_mol": {"ωB97M-V": 138.8, "PBE0-D3(BJ)": 126.9, "r²SCAN-D4": 118.4, "LC-ωPBE-D3(BJ)": 135.6, "CCSD(T)": 153.2, "ωB97M-V in C-PCM": 145.4}, "range_over_the_methods_kJ_per_mol": 34.8, "that_range_as_percent_of_ωB97M-V's_barrier": 25, "by_ωB97M-V_it_runs": "from the separate reactants to saddle 1", "its_parts_by_ωB97M-V_kJ_per_mol": {"energy_in_a_vacuum": 134.6, "the_continuum": -30.0, "zero_point_energy": -5.9, "thermal_enthalpy": -4.1, "minus_T_times_entropy": 44.1}, "the_same_rise_by_the_structures'_B3LYP-D4_kJ_per_mol": 150.9}, "rates": [{"celsius": 25, "barrier_by_ωB97M-V_kJ_per_mol": 138.8, "log10_of_the_rate_per_second_in_pure_water": {"ωB97M-V": -11.5, "PBE0-D3(BJ)": -9.4, "r²SCAN-D4": -7.9, "LC-ωPBE-D3(BJ)": -11.0, "CCSD(T)": -14.0, "ωB97M-V in C-PCM": -12.7}}, {"celsius": 80, "barrier_by_ωB97M-V_kJ_per_mol": 147.4, "log10_of_the_rate_per_second_in_pure_water": {"ωB97M-V": -8.9, "PBE0-D3(BJ)": -7.2, "r²SCAN-D4": -5.9, "LC-ωPBE-D3(BJ)": -8.5, "CCSD(T)": -11.1, "ωB97M-V in C-PCM": -9.9}}, {"celsius": 160, "barrier_by_ωB97M-V_kJ_per_mol": 160.1, "log10_of_the_rate_per_second_in_pure_water": {"ωB97M-V": -6.4, "PBE0-D3(BJ)": -4.9, "r²SCAN-D4": -3.9, "LC-ωPBE-D3(BJ)": -6.0, "CCSD(T)": -8.1, "ωB97M-V in C-PCM": -7.2}}], "net_reaction": {"about": "That bond's reaction with the neutral reagent, between separate molecules in the continuum with no explicit water, each at 1 mol/L but for water, which is pure. Against eight measured equilibria, ωB97M-V's net reactions are 28 kJ/mol (109%) too favourable for the four in which HF replaces a borate's OH, and 6 (47%) off on average for the rest.", "smiles": "C[SiH3] + O >> C[SiH2]O + [H][H]", "free_energy_at_25_C_kJ_per_mol": {"ωB97M-V": -65.9, "PBE0-D3(BJ)": -58.2, "r²SCAN-D4": -70.1, "LC-ωPBE-D3(BJ)": -61.5, "CCSD(T)": -64.5, "ωB97M-V in C-PCM": -73.0}, "energy_without_thermal_terms_by_ωB97M-V_kJ_per_mol": -52.8}, "other_saddles_or_held_points": {"about": "These are the structures' own B3LYP-D4 energies, with no thermal terms, above the reactants' complex. None is on the paths above.", "list": [{"between": ["the reactants' complex", "a side reaction's product"], "is_a_saddle": true, "energy_kJ_per_mol": 133.1, "changing_bonds_ang": ["Si–H 1.60", "O–H 1.50", "O–H 1.24", "O–H 1.04", "O–H 1.18", "H–H 1.50"]}, {"between": ["the products' complex", "an adduct"], "is_a_saddle": true, "energy_kJ_per_mol": 136.3, "changing_bonds_ang": ["Si–H 1.63", "H–H 1.30", "O–H 1.23", "O–H 1.19", "O–H 1.04"]}]}, "starts_in_the_search": 9490, "series": ["Si–H, with H or CH₃ on the centre, in which what changes is the number of CH₃ groups on the centre", "SiH₂(CH₃)–H with each etchant"], "structures_ang": {"the separate cluster": ["C 0.059 -0.837 -0.526", "Si -0.052 0.743 0.467", "H -0.906 -1.060 -1.009", "H 0.827 -0.749 -1.311", "H 0.325 -1.686 0.125", "H -0.410 1.898 -0.400", "H 1.245 1.055 1.125", "H -1.087 0.636 1.531"], "the reactants' complex": ["C 0.558 -0.206 -1.915", "Si 0.935 -1.874 -1.165", "H 1.549 -2.789 -2.164", "O -2.131 1.523 0.237", "O -1.593 -0.785 1.634", "O 0.377 2.479 0.855", "O 0.901 0.186 2.277", "H 1.477 0.265 -2.297", "H -0.153 -0.307 -2.751", "H 0.114 0.463 -1.161", "H -0.302 -2.524 -0.653", "H 1.882 -1.747 -0.024", "H -1.240 1.931 0.375", "H -2.198 1.386 -0.720", "H -1.571 -1.544 1.031", "H -1.861 -0.016 1.072", "H 0.955 2.524 0.079", "H 0.672 1.673 1.348", "H 0.046 -0.265 2.064", "H 1.585 -0.373 1.877"], "saddle 1": ["C -0.978 1.810 -2.131", "Si -0.289 0.687 -0.778", "H -1.194 -0.595 -1.361", "O 0.864 1.881 0.016", "O 1.737 0.335 1.989", "O 0.498 -1.956 1.957", "O -0.889 -2.474 0.043", "H -0.620 1.471 -3.118", "H -2.079 1.761 -2.151", "H -0.677 2.863 -2.004", "H -1.086 0.560 0.488", "H 0.917 -0.163 -1.035", "H 0.425 2.668 0.374", "H 1.456 0.971 1.260", "H 0.972 -1.053 1.938", "H 2.691 0.209 1.872", "H -0.066 -1.958 2.748", "H -0.194 -2.191 0.974", "H -0.449 -3.160 -0.487", "H -1.040 -1.666 -0.592"], "the products' complex": ["C 2.514 -1.276 -0.714", "Si 1.876 0.464 -0.637", "H 0.339 -1.843 2.685", "O -3.188 0.856 0.684", "O -1.574 -1.300 0.124", "O -1.402 2.496 -0.591", "O 0.254 0.426 -0.996", "H 2.356 -1.707 -1.716", "H 2.001 -1.912 0.026", "H 3.595 -1.295 -0.495", "H 2.584 1.338 -1.613", "H 2.074 1.053 0.716", "H -2.684 0.019 0.519", "H -4.028 0.743 0.214", "H 0.779 -2.010 2.086", "H -1.175 -1.680 0.922", "H -0.293 1.251 -0.871", "H -1.070 3.146 0.047", "H -2.105 1.991 -0.108", "H -0.854 -0.760 -0.282"]}, "run_times": ["search by a learned potential (OrbMol-v2) plus a model of solvation, 2 runs (12 to 20 atoms): 287 to 1,135 s each on 16 vCPUs (AMD EPYC).", "convergence of saddles, with the descents to their ends, by B3LYP-D4 in C-PCM water, in PySCF, 3 runs (20 atoms): 469 to 619 s each on 4 vCPUs (AMD EPYC).", "relaxation of the lowest candidates by B3LYP-D4 in C-PCM water, in PySCF, 7 runs (2 to 20 atoms): 12 to 370 s each on 4 vCPUs (AMD EPYC, Intel Xeon).", "vibrations by B3LYP-D4 in C-PCM water, in PySCF, 3 runs (20 atoms): 216 to 298 s each on 16 vCPUs (AMD EPYC).", "def2-TZVPD single points in PySCF, in four functionals in SMD water, and in ωB97M-V also in C-PCM and a vacuum, 9 runs (2 to 20 atoms): 5 to 290 s each on 4 vCPUs (AMD EPYC, Intel Xeon).", "search by a learned potential (OrbMol-v2) plus a model of solvation, 4 runs (2 to 9 atoms): 10 to 27 s each on 4 vCPUs (AMD EPYC, Intel Xeon).", "vibrations by B3LYP-D4 in C-PCM water, in PySCF, 5 runs (2 to 12 atoms): 4 to 235 s each on 4 vCPUs (AMD EPYC, Intel Xeon)."]}